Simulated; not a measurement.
{"conductor": "NiAl (CsCl type)", "boundary": "Σ5 (001) twist boundary", "disorientation_deg": 36.9, "series": ["The resistance of grain boundaries in NiAl (CsCl type): twist on (001)", "The resistance of the Σ5 (001) twist boundary in cubic conductors"], "method": "Landauer transmission at zero bias between two semi-infinite perfect crystals, from plane-wave PAW DFT in our DFT code, in r²SCAN, PBEsol and LAK (the meta-GGA of Lebeda, Aschebrock and Kümmel), all on one structure. The junction's potential comes from a slab of 362 atoms, with about 15 Å or more of each crystal, k-points that span 57 Å or more, Fermi–Dirac occupations at 300 K and no search for lower electronic states. Each crystal's potential comes from a bulk run of its own. The plane waves fade out smoothly around 480 eV in r²SCAN, 360 eV in PBEsol and 570 eV in LAK. The conductance per area, G, is averaged over the electrons' energies at 300 K, with the atoms at rest, and is summed over 331 inequivalent k-points in r²SCAN, which the program refined. With G₁ and G₂ the perfect crystals' ballistic conductances, the specific resistance is 1/G − (1/G₁ + 1/G₂)/2, a formula that takes the arriving electrons' directions to be randomised. 1 fΩ m² is 10⁻¹⁵ Ω m². In r²SCAN, PBEsol and LAK we left out the program's second self-consistent run, at 300 K and on refined k-points.", "structure_found_by": "The clean boundary is flat, ordered and at 0 K. 3,953 trials on interatomic potentials, ranked by the learned potential PET-MAD, proposed its forms, at the crystal's own composition. r²SCAN relaxed the best in a periodic bicrystal, whose boundaries are about 16 Å apart, and this is the lowest that ended soundly, or the simplest that ties with it. It was then set between two perfect crystals at r²SCAN's lattice, which were held at the offset of that bicrystal's grains, and r²SCAN relaxed the 23 Å between them again, in a slab with about 7 Å or more of each.", "tests": "On 15 ordered grain boundaries in 11 conductors, 25 Å of each crystal in the slab changed the resistance by at most 0.5%. Relaxing a region about 10 Å thicker around each of those boundaries changed its resistance by at most 2%. As a second code, SIESTA with TBtrans repeated 200 of our smaller ordered boundaries in PBEsol, on the same structures and by the same formula. Of those, 95 had a guest, and 183 were drawn at random. It gave no result on 2 more. Our DFT code's whole resistance differed from SIESTA's by a median 1.3%, and by at most 20%.", "lab_check": "We found no usable measurement of the resistance of a boundary or fault in such a compound. On elemental metals' clean boundaries this method missed its lab check, as in earlier studies, since real polycrystals resisted up to several times as much.", "results": {"r²SCAN": {"specific_resistance_fOhm_m2": 1.15, "conductance_per_fOhm_m2": 0.4619, "perfect_crystal's_ballistic_conductance_per_fOhm_m2": 0.985, "percent_of_channels_reflected": 53.1, "percent_that_must_reflect_for_want_of_a_channel_at_the_same_wavevector_of_this_cell": 5.0, "program's_estimate_of_the_k_sum's_error_in_the_conductance_percent": 0.6}, "PBEsol": {"specific_resistance_fOhm_m2": 1.1, "conductance_per_fOhm_m2": 0.4736, "perfect_crystal's_ballistic_conductance_per_fOhm_m2": 0.992, "percent_of_channels_reflected": 52.3, "percent_that_must_reflect_for_want_of_a_channel_at_the_same_wavevector_of_this_cell": 5.0, "program's_estimate_of_the_k_sum's_error_in_the_conductance_percent": 0.6}, "LAK": {"specific_resistance_fOhm_m2": 1.22, "conductance_per_fOhm_m2": 0.4462, "perfect_crystal's_ballistic_conductance_per_fOhm_m2": 0.98, "percent_of_channels_reflected": 54.5, "percent_that_must_reflect_for_want_of_a_channel_at_the_same_wavevector_of_this_cell": 5.0, "program's_estimate_of_the_k_sum's_error_in_the_conductance_percent": 0.6}}, "range_across_methods_as_percent_of_their_mean": 10.1, "resistivity_that_one_such_boundary_across_a_line_every_10_nm_would_add_uOhm_cm": {"r²SCAN": 11.5, "PBEsol": 11.0, "LAK": 12.2}, "copper_calculated_likewise": {"boundary": "Σ5 (210)[001] symmetric tilt boundary", "specific_resistance_fOhm_m2": {"r²SCAN": 0.142, "PBEsol": 0.14, "LAK": 0.146}, "this_boundary's_over_that": {"r²SCAN": 8.1, "PBEsol": 7.9, "LAK": 8.4}}, "the_boundary": {"about": "In r²SCAN, for the clean boundary in the periodic bicrystal. A bond joins unlike atoms within 3.1 Å. An atom is disturbed if its neighbours lie, as a root mean square, over a tenth of the shortest bond from their places in either grain.", "lattice_constants_A": [2.864, 2.864, 2.864], "energy_J_m2": 1.198, "excess_volume_A3_per_A2": 0.28, "repeat's_area_A2": 82.0, "the_boundary's_plane_is": "no mirror or glide plane", "disturbed_atoms_per_nm2": 62.2, "net_bonds_missing_per_nm2": 13.4, "shortest_distances_A": {"bicrystal": {"Al–Al": 2.53, "Al–Ni": 2.36, "Ni–Ni": 2.47}, "bulk": {"Al–Al": 2.86, "Al–Ni": 2.48, "Ni–Ni": 2.86}}}, "its_electrons": {"method": "r²SCAN", "percent_reflected_at_0.15_eV_below_the_Fermi_level_at_it_and_0.15_eV_above": [54, 53, 52]}, "structure": {"repeat_in_the_plane_A": [[4.528, -4.528, 0.0], [9.056, 9.056, 0.0]], "lower_crystal": {"fills_the_heights_below_A": 5.082, "vectors_A": [[2.7168, -0.9056, 0.0], [0.9056, 2.7168, 0.0], [0.0, 0.0, 2.8638]], "atoms_A": [["Ni", 4.075, 3.17, 8.662], ["Al", 5.886, 4.075, 10.094]]}, "atoms_between_A": [["Ni", 4.074, 3.171, 5.787], ["Ni", 9.509, 1.359, 5.781], ["Ni", 10.414, 4.075, 5.785], ["Ni", 2.263, -2.265, 5.798], ["Ni", 3.17, 0.453, 5.795], ["Ni", 6.791, 2.264, 5.795], ["Ni", 7.698, 4.982, 5.799], ["Ni", 8.603, 7.699, 5.785], ["Ni", 4.98, -3.17, 5.781], ["Ni", 5.886, -0.454, 5.784], ["Al", 5.882, 4.079, 7.226], ["Al", 6.79, 6.796, 7.229], ["Al", 12.227, 4.979, 7.23], ["Al", 4.078, -1.362, 7.226], ["Al", 4.98, 1.359, 7.229], ["Al", 8.609, 3.168, 7.226], ["Al", 9.509, 5.887, 7.23], ["Al", 1.351, -0.45, 7.227], ["Al", 2.259, 2.264, 7.227], ["Al", 7.699, 0.453, 7.228], ["Ni", 3.167, 0.451, 8.652], ["Ni", 4.067, 3.173, 8.666], ["Ni", 7.701, 4.984, 8.656], ["Ni", 8.6, 7.701, 8.671], ["Ni", 2.26, -2.264, 8.657], ["Ni", 6.791, 2.266, 8.651], ["Ni", 4.976, -3.17, 8.676], ["Ni", 5.888, -0.458, 8.664], ["Ni", 9.511, 1.361, 8.674], ["Ni", 10.42, 4.075, 8.67], ["Al", 5.874, 4.082, 10.078], ["Al", 8.617, 3.168, 10.083], ["Al", 4.081, -1.36, 10.085], ["Al", 1.342, -0.447, 10.088], ["Al", 4.979, 1.357, 10.087], ["Al", 7.697, 0.461, 10.095], ["Al", 2.257, 2.257, 10.099], ["Al", 6.796, 6.791, 10.104], ["Al", 9.512, 5.886, 10.103], ["Al", 12.222, 4.984, 10.109], ["Ni", 6.806, 2.297, 11.492], ["Ni", 2.274, -2.231, 11.502], ["Ni", 7.69, 4.956, 11.495], ["Ni", 3.153, 0.427, 11.507], ["Ni", 5.882, -0.464, 11.527], ["Ni", 4.061, 3.175, 11.512], ["Ni", 10.419, 4.056, 11.545], ["Ni", 8.593, 7.702, 11.547], ["Ni", 9.52, 1.371, 11.561], ["Ni", 4.972, -3.162, 11.569], ["Al", 4.981, 1.373, 12.905], ["Al", 5.92, 4.041, 12.939], ["Al", 9.524, 5.894, 12.944], ["Al", 7.642, 0.491, 12.954], ["Al", 1.401, -0.474, 12.967], ["Al", 8.537, 3.202, 12.977], ["Al", 4.012, -1.321, 12.987], ["Al", 2.32, 2.225, 12.994], ["Al", 12.156, 5.036, 13.002], ["Al", 6.876, 6.705, 13.036], ["Ni", 5.868, -0.534, 14.273], ["Ni", 9.467, 1.328, 14.28], ["Ni", 4.969, -3.158, 14.286], ["Ni", 10.388, 3.913, 14.309], ["Ni", 4.111, 3.304, 14.324], ["Ni", 8.638, 7.868, 14.354], ["Ni", 6.48, 1.929, 14.711], ["Ni", 3.537, 0.806, 14.727], ["Ni", 10.979, 6.414, 14.821], ["Ni", 8.205, 5.344, 14.857], ["Al", 6.12, 4.167, 15.634], ["Al", 8.429, 3.044, 15.664], ["Al", 1.614, -0.331, 15.667], ["Al", 3.968, -1.348, 15.718], ["Al", 6.513, -2.194, 15.986], ["Al", 11.007, 2.198, 16.033], ["Al", 7.969, 0.401, 16.12], ["Al", 12.72, 5.101, 16.212], ["Al", 4.589, 2.241, 16.488], ["Al", 9.015, 6.983, 16.559], ["Al", 10.147, 4.721, 16.587], ["Ni", 5.635, 0.11, 16.65], ["Ni", 6.819, 2.289, 17.314], ["Ni", 11.3, 6.779, 17.344], ["Ni", 7.814, 4.961, 17.384], ["Ni", 3.212, 0.469, 17.393], ["Ni", 4.76, -1.996, 17.872], ["Ni", 9.296, 2.672, 17.878], ["Ni", 5.323, 4.394, 17.878], ["Ni", 0.789, -0.155, 17.942], ["Ni", 7.375, -1.15, 17.95], ["Ni", 11.822, 3.492, 17.955], ["Al", 5.47, -0.07, 19.1], ["Al", 8.103, 0.875, 19.119], ["Al", 12.647, 5.401, 19.209], ["Al", 6.438, 6.143, 19.214], ["Al", 4.651, 2.528, 19.218], ["Al", 1.934, 1.598, 19.25], ["Al", 9.148, 7.06, 19.258], ["Al", 7.302, 3.522, 19.273], ["Al", 2.794, -1.018, 19.28], ["Al", 9.984, 4.445, 19.288], ["Ni", 7.306, -1.01, 20.623], ["Ni", 11.832, 3.502, 20.655], ["Ni", 4.617, -1.931, 20.663], ["Ni", 5.463, 4.411, 20.662], ["Ni", 9.101, 2.57, 20.665], ["Ni", 6.372, 1.662, 20.695], ["Ni", 0.951, -0.129, 20.692], ["Ni", 3.755, 0.773, 20.701], ["Ni", 8.227, 5.327, 20.722], ["Ni", 10.893, 6.206, 20.732], ["Al", 1.893, 1.685, 22.089], ["Al", 8.2, 0.779, 22.093], ["Al", 12.737, 5.317, 22.101], ["Al", 7.291, 3.497, 22.099], ["Al", 4.583, 2.604, 22.104], ["Al", 2.785, -1.03, 22.105], ["Al", 6.39, 6.214, 22.099], ["Al", 5.512, -0.142, 22.107], ["Al", 10.014, 4.386, 22.125], ["Al", 9.106, 7.132, 22.131], ["Ni", 0.966, -0.115, 23.525], ["Ni", 3.692, 0.777, 23.532], ["Ni", 7.309, -1.034, 23.518], ["Ni", 5.482, 4.406, 23.528], ["Ni", 4.603, -1.939, 23.523], ["Ni", 6.396, 1.689, 23.532], ["Ni", 11.826, 3.499, 23.522], ["Ni", 10.928, 6.215, 23.542], ["Ni", 8.198, 5.304, 23.543], ["Ni", 9.107, 2.585, 23.528], ["Al", 2.78, -1.03, 24.965], ["Al", 1.875, 1.687, 24.967], ["Al", 12.74, 5.308, 24.968], ["Al", 6.39, 6.217, 24.97], ["Al", 10.018, 4.399, 24.972], ["Al", 5.499, -0.129, 24.971], ["Al", 9.111, 7.125, 24.97], ["Al", 7.298, 3.497, 24.969], ["Al", 8.207, 0.778, 24.97], ["Al", 4.585, 2.594, 24.971], ["Ni", 10.927, 6.216, 26.393], ["Ni", 0.964, -0.125, 26.406], ["Ni", 4.59, -1.936, 26.407], ["Ni", 3.682, 0.779, 26.397], ["Ni", 7.304, -1.031, 26.413], ["Ni", 6.399, 1.687, 26.399], ["Ni", 5.488, 4.403, 26.411], ["Ni", 9.113, 2.592, 26.411], ["Ni", 8.204, 5.309, 26.396], ["Ni", 11.829, 3.499, 26.411], ["Al", 2.775, -1.031, 27.833], ["Al", 1.87, 1.685, 27.835], ["Al", 5.491, -0.124, 27.835], ["Al", 4.587, 2.59, 27.835], ["Al", 8.206, 0.781, 27.836], ["Al", 7.302, 3.498, 27.835], ["Al", 6.397, 6.215, 27.835], ["Al", 10.018, 4.406, 27.834], ["Al", 9.115, 7.12, 27.833], ["Al", 12.736, 5.31, 27.834]], "upper_crystal": {"fills_the_heights_above_A": 28.556, "vectors_A": [[2.7168, 0.9056, 0.0], [-0.9056, 2.7168, 0.0], [0.0, 0.0, 2.8638]], "atoms_A": [["Ni", 1.869, -2.841, 23.545], ["Al", 2.774, -1.03, 24.976]]}}, "run_times": ["r²SCAN relaxation between two leads, in our DFT code (262 atoms): 22 s on one H200.", "r²SCAN transmission in our DFT code (362 atoms): 404 s on one H100.", "PBEsol transmission in our DFT code (362 atoms): 391 s on one H100.", "LAK transmission in our DFT code (362 atoms): 714 s on one H100."]}